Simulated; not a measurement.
{"series": "Exchange of NEtMe in Ta(NtBu)(NEtMe)3 with a co-reactant, in the gas", "what_changes": "the co-reactant", "about": "These values are gathered from the members' own records, and the series may have further members that aren't given here. A pair of members is compared in the methods that have both. The methods disagree on it if two put it in opposite orders, each by more than any stated margin, and it's otherwise too close to tell if one is within that margin. Signs are counted likewise. A percentage is null where the mean size is within the margin. Agreement between methods doesn't show that they're right.", "quantities": [{"quantity": "the reaction's enthalpy at 298 K, in kJ/mol", "methods_and_checks": ["Single points, in Gaussian bases, on PBE0-D3(BJ) structures, with shared vibrational and spin–orbit terms. CCSD(T) is in a triple-zeta basis, with MP2's correction to quadruple zeta. A member may never have been made. The check that follows covers only the members that are marked as within it. On 30 measured exchange enthalpies (nearly all the mean, per ligand, of replacing all of a centre's halides, methyls or hydrides with HF or water), ωB97M-V is off by a mean of 5 kJ/mol (11%), and passes the marks that were set beforehand."], "members": [{"member": "H2, which leaves H on the centre and gives H–NEtMe", "ωB97M-V": 78.1, "PBE0-D3(BJ)": 76.8, "r²SCAN-D4": 84.7, "ωB97M(2)": 82.5}, {"member": "SiH4, which leaves H on the centre and gives SiH3–NEtMe", "ωB97M-V": 47.3, "PBE0-D3(BJ)": 49.9, "r²SCAN-D4": 53.3, "ωB97M(2)": 52.2}, {"member": "HF, which leaves F on the centre and gives H–NEtMe", "ωB97M-V": -92.3, "PBE0-D3(BJ)": -89.2, "r²SCAN-D4": -98.9, "ωB97M(2)": -86.6}, {"member": "NH3, which leaves NH2 on the centre and gives H–NEtMe", "ωB97M-V": 6.5, "PBE0-D3(BJ)": 7.0, "r²SCAN-D4": 6.1, "ωB97M(2)": 11.0}, {"member": "H2O, which leaves OH on the centre and gives H–NEtMe", "ωB97M-V": -49.6, "PBE0-D3(BJ)": -46.5, "r²SCAN-D4": -52.6, "ωB97M(2)": -44.7}], "agreement": {"margin": 4.0, "all methods": {"on_each_member's_sign": {"agree": 5, "disagree": 0}, "on_each_pair's_order": {"agree": 10, "disagree": 0}}, "PBE0-D3(BJ) against ωB97M-V": {"on_each_member's_sign": {"agree": 5, "disagree": 0}, "on_each_pair's_order": {"agree": 10, "disagree": 0}, "mean_difference": 1.6, "mean_absolute_difference_as_percent_of_the_mean_size": 3.9, "mean_absolute_difference_in_changes_between_members_as_percent_of_their_mean_size": 2.6}, "r²SCAN-D4 against ωB97M-V": {"on_each_member's_sign": {"agree": 5, "disagree": 0}, "on_each_pair's_order": {"agree": 10, "disagree": 0}, "mean_difference": 0.52, "mean_absolute_difference_as_percent_of_the_mean_size": 8.3, "mean_absolute_difference_in_changes_between_members_as_percent_of_their_mean_size": 8.1}, "ωB97M(2) against ωB97M-V": {"on_each_member's_sign": {"agree": 5, "disagree": 0}, "on_each_pair's_order": {"agree": 10, "disagree": 0}, "mean_difference": 4.88, "mean_absolute_difference_as_percent_of_the_mean_size": 8.9, "mean_absolute_difference_in_changes_between_members_as_percent_of_their_mean_size": 0.7}}}, {"quantity": "the saddle point's enthalpy over the separate reactants at 298 K, in kJ/mol", "methods_and_checks": ["Single points, in Gaussian bases, on PBE0-D3(BJ) structures, with shared vibrational and spin–orbit terms. CCSD(T) is in a triple-zeta basis, with MP2's correction to quadruple zeta. A member may never have been made. The check that follows covers only the members that are marked as within it. A check on 9 measured activation energies (of β-hydride elimination from alkyls of B, Al and Ga, and of the decay of SiH4, Si2H6 and GeH4) missed its marks, as only 5 gave a saddle in PBE0. With ωB97M-V added for such saddles, 9 of the same cases give one, and ωB97M-V is off by a mean of 10 kJ/mol (6.3%), and most on Si2H6, whose saddle lies under its products. Its changes between like molecules are 83% off, and too few are clear for a verdict. Any complex of the two reactants isn't calculated here. Where a Lewis acid meets a base such as NH3 or H2O, the barrier from their complex can be higher by 100 kJ/mol or more."], "members": [{"member": "H2, which leaves H on the centre and gives H–NEtMe", "ωB97M-V": 104.9, "PBE0-D3(BJ)": 91.3, "r²SCAN-D4": 93.6, "ωB97M(2)": 102.2}, {"member": "SiH4, which leaves H on the centre and gives SiH3–NEtMe", "note": "In enthalpy the saddle lies below the separate products, so parting those takes more than this barrier.", "ωB97M-V": 41.4, "PBE0-D3(BJ)": 32.8, "r²SCAN-D4": 40.2, "ωB97M(2)": 38.7}, {"member": "HF, which leaves F on the centre and gives H–NEtMe", "note": "The saddle lies below the separate reactants, which first bind to each other.", "ωB97M-V": -34.3, "PBE0-D3(BJ)": -35.8, "r²SCAN-D4": -45.1, "ωB97M(2)": -34.2}, {"member": "NH3, which leaves NH2 on the centre and gives H–NEtMe", "ωB97M-V": 27.6, "PBE0-D3(BJ)": 21.7, "r²SCAN-D4": 20.5, "ωB97M(2)": 26.6}, {"member": "H2O, which leaves OH on the centre and gives H–NEtMe", "note": "The saddle lies below the separate reactants, which first bind to each other.", "ωB97M-V": -8.6, "PBE0-D3(BJ)": -11.3, "r²SCAN-D4": -18.0, "ωB97M(2)": -8.9}], "agreement": {"margin": 4.0, "all methods": {"on_each_member's_sign": {"agree": 5, "disagree": 0}, "on_each_pair's_order": {"agree": 10, "disagree": 0}}, "PBE0-D3(BJ) against ωB97M-V": {"on_each_member's_sign": {"agree": 5, "disagree": 0}, "on_each_pair's_order": {"agree": 10, "disagree": 0}, "mean_difference": -6.46, "mean_absolute_difference_as_percent_of_the_mean_size": 14.9, "mean_absolute_difference_in_changes_between_members_as_percent_of_their_mean_size": 9.2}, "r²SCAN-D4 against ωB97M-V": {"on_each_member's_sign": {"agree": 5, "disagree": 0}, "on_each_pair's_order": {"agree": 10, "disagree": 0}, "mean_difference": -7.96, "mean_absolute_difference_as_percent_of_the_mean_size": 18.4, "mean_absolute_difference_in_changes_between_members_as_percent_of_their_mean_size": 7.3}, "ωB97M(2) against ωB97M-V": {"on_each_member's_sign": {"agree": 5, "disagree": 0}, "on_each_pair's_order": {"agree": 10, "disagree": 0}, "mean_difference": -1.32, "mean_absolute_difference_as_percent_of_the_mean_size": 3.1, "mean_absolute_difference_in_changes_between_members_as_percent_of_their_mean_size": 2.4}}}]}